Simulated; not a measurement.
{"formula": "C14H14F2N2NiO10S2", "space_group": "P-1", "property": "effective masses", "method": {"name": "r²SCAN+rVV10 without spin–orbit coupling or phonons, as the bare bands' conductivity masses, averaged over each edge's carriers at 300 K", "program": "The DFT code and BoltzTraP2 26.3.1"}, "notes": ["A carrier's mass is the harmonic mean over directions.", "The distance to the next band is the least at one k-point, among the states within 0.1 eV of the edge.", "A density-of-states mass is that of one band with both spins which would hold as many carriers.", "The moments are held in their order, which a real crystal may have lost at 300 K. Another order, even of nearly the same energy, can halve or double a heavy mass.", "Values are capped at 50 mₑ. A heavier mass is only rough, and the interpolation's noise can make it far too light.", "Coordinates of k are in the reciprocal axes of the conventional cell.", "The remaining notes are on the crystal's structure and ground state.", "Without a U, the gap in r²SCAN+rVV10 of a compound with moments on an open d shell can be several times too narrow.", "r²SCAN+rVV10 can choose the wrong magnetic order, or give one to a crystal that really has none."], "caution": "Some of these results are doubtful; see the notes after them.", "values": {"electron_mass_mₑ": 4.0, "electron_masses_by_direction_mₑ": {"at 16° from the normal to the bc plane": 2.6, "at 9° from [011]": 3.7, "at 17° from [01−1]": 11}, "electron_density_of_states_mass_mₑ": 3.6, "effective_density_of_conduction_states_at_300_K_per_cm3": 1.7e+20, "conduction_bottom_at": "Γ", "distance_to_the_next_conduction_band_of_its_spin_eV": 0.16, "distance_to_the_conduction_bottom_of_the_other_spin_eV": 0.0, "hole_mass_mₑ": 23, "hole_masses_by_direction_mₑ": {"at 13° from [111]": 11, "at 18° from [1−1−1]": 36, "at 17° from [01−1]": "over 50"}, "hole_density_of_states_mass_mₑ": 7.9, "effective_density_of_valence_states_at_300_K_per_cm3": 5.5e+20, "valence_top_at": "zone-boundary point k = (0, 0, 0.5)", "distance_to_the_next_valence_band_of_its_spin_eV": 0.21, "distance_to_the_valence_top_of_the_other_spin_eV": 0.06}, "structure": {"cell": {"a": 6.914, "b": 7.791, "c": 9.463, "alpha": 100.35, "beta": 106.07, "gamma": 111.8}, "sites": [["N", "2i", 0.2582, 0.1403, 0.2137], ["H", "2i", 0.0181, 0.6056, 0.1828], ["H", "2i", 0.0556, 0.7133, 0.4612], ["H", "2i", 0.0783, 0.7621, 0.841], ["H", "2i", 0.2479, 0.818, 0.0095], ["H", "2i", 0.2653, 0.0945, 0.8465], ["H", "2i", 0.3339, 0.2795, 0.9785], ["H", "2i", 0.3077, 0.3322, 0.6691], ["Ni", "1a", 0, 0, 0], ["C", "2i", 0.1716, 0.6429, 0.2781], ["C", "2i", 0.1926, 0.7039, 0.4317], ["C", "2i", 0.2242, 0.1992, 0.3452], ["C", "2i", 0.3516, 0.6298, 0.2474], ["C", "2i", 0.3967, 0.7522, 0.5462], ["C", "2i", 0.4241, 0.2584, 0.4874], ["C", "2i", 0.4435, 0.3212, 0.6391], ["O", "2i", 0.0486, 0.2045, 0.3468], ["O", "2i", 0.0927, 0.7839, 0.9493], ["O", "2i", 0.2042, 0.1684, 0.8988], ["O", "2i", 0.3658, 0.668, 0.8021], ["O", "2i", 0.4788, 0.0074, 0.8131], ["S", "2i", 0.4833, 0.8248, 0.7498], ["F", "2i", 0.3288, 0.5698, 0.0985]], "relaxed_in": "r²SCAN+rVV10", "starting_structure": "a measured one from the Crystallography Open Database"}, "ground_state": {"method": "r²SCAN+rVV10", "program": "dft", "energy_above_hull_meV_per_atom": 237, "magnetic_order": "ferromagnetic", "kind_of_order_is_decided_in_this_method": false}, "notes_on_the_results": {"notes": ["Holes, whose edge lies at the zone-boundary point k = (0, 0, 0.5): 10.6 mₑ at 13° from [111], 35.6 at 18° from [1−1−1] and 150 at 17° from [01−1], with a harmonic mean of 23.3. Their density-of-states mass, that of one band with both spins which would hold as many carriers as all their valleys do, is 7.85 mₑ. At the edge's own wavevector, the next band of its spin lies 0.29 eV lower. Among the states within 0.1 eV of the edge, that vertical distance falls to about 0.21 eV. The other spin's edge lies about 0.06 eV lower.", "The remaining notes are on the crystal's structure and ground state.", "Its volume ends 5% smaller than in the measured structure from which it began. The calculation leaves out thermal and zero-point expansion.", "The magnetic order is undecided, since the lowest states are too close to rank with confidence."], "on_the_method": {"known_error": "We have no test on magnets or on crystals of molecules or on bands as narrow as its electrons' and holes', whose masses depend strongly on the functional, and whose real carriers often hop as small polarons."}}, "run_times": {"this_property": ["r²SCAN+rVV10 single point with band energies, 5 runs (45 atoms, 96 k-points, spin-polarised): from 51 s (bands at 32 k-points) to 3.6 min (bands at 320 k-points) on 16 vCPUs (Intel Xeon), summing to 11 min.", "BoltzTraP2, band interpolation and Boltzmann transport (45 atoms, 9 bands, 357 irreducible k-points): 8 s on 4 vCPUs (AMD EPYC).", "Together these used 3.0 vCPU-hours."]}}